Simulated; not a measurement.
{"formula": "Na2CeSn3Se6", "space_group": "C2/m", "property": "electric field gradients and quadrupole couplings", "method": {"name": "r²SCAN+rVV10", "program": "dft", "known_error": "In our tests on 74 crystals, 83 quadrupole couplings of various elements lay typically 10% from the measured ones, and within 25% four times in five, though small ones can be far off."}, "notes": ["The gradients are for atoms at rest. Vzz is the tensor's principal value of largest size. A coupling is the size of eQVzz/h, for the isotope's tabulated quadrupole moment Q (Stone, IAEA, INDC(NDS)-0833, 2021). A site's number counts its element's sites in the structure's order.", "Spin–orbit coupling is left out, which can move the gradients at and beside Ce and Sn. In our tests it moved some heavy elements' by next to nothing, and Bi's in Bi₂Se₃ by over half.", "The remaining notes are on the crystal's structure and ground state.", "r²SCAN leaves the 4f electron of trivalent Ce at the Fermi level, which can make an insulator a metal. A partly filled 4f shell has several states in r²SCAN, and a calculation can end in one that is up to 0.1 eV per atom above the lowest."], "caution": "Some of these results are doubtful; see the notes after them.", "structure": {"cell": {"a": 7.244, "b": 12.506, "c": 7.42, "beta": 108.53}, "sites": [["Na", "4g", 0, 0.3322, 0], ["Ce", "2a", 0, 0, 0], ["Sn", "2d", 0, 0.5, 0.5], ["Sn", "4h", 0, 0.1645, 0.5], ["Se", "4i", 0.2329, 0, 0.744], ["Se", "8j", 0.2397, 0.1574, 0.2414]], "relaxed_in": "r²SCAN+rVV10", "starting_structure": "a calculated one from the Alexandria database"}, "values": {"sites": {"Na": {"Vzz_1e21_V_per_m2": -0.178, "asymmetry": 0.12, "Vzz_axis": "towards a neighbouring Se", "isotope": "23Na", "quadrupole_coupling_size_MHz": 0.448, "highest_NQR_line_MHz": 0.225}, "Ce": {"Vzz_1e21_V_per_m2": null}, "Sn1": {"Vzz_1e21_V_per_m2": 6.35, "asymmetry": 0.24}, "Sn2": {"Vzz_1e21_V_per_m2": 2.11, "asymmetry": 0.82}, "Se1": {"Vzz_1e21_V_per_m2": -4.12, "asymmetry": 0.23}, "Se2": {"Vzz_1e21_V_per_m2": -4.95, "asymmetry": 0.4}}}, "ground_state": {"method": "r²SCAN+rVV10", "program": "dft", "energy_above_hull_meV_per_atom": 45, "magnetic_order": "none"}, "notes_on_the_results": {"notes": ["In 10²¹ V/m², Vzz comes out as +6.32 (asymmetry 0.89) at Ce. That isn't given as a value, since the f shell may be partly filled, and this calculation can't be relied on for which of its orbitals are filled.", "Where the asymmetry is near 1, Vzz's sign and axis say little.", "The remaining notes are on the crystal's structure and ground state.", "In r²SCAN+rVV10, a gap as narrow as this crystal's is often half the real one, or less.", "Its Ce comes out tetravalent, with no moment, which is doubtful in a compound without N, O, F or Cl: in our tests Ce was trivalent in all 30 such compounds that had a gap and a measured structure, though most of their formulas ask for that. So the real crystal, if it exists, may have moments on Ce, and then a narrower gap or none, whatever the method's usual error."]}, "run_times": {"this_property": ["r²SCAN+rVV10 single point with electric field gradients (12 atoms, 5×5×5 k-mesh): 35 s on 16 vCPUs (Intel Xeon)."]}}